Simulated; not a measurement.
{"capacitor": "A film of wurtzite Zn₀.₆₇Mg₀.₃₃O (0001), 8 cation planes thick, at the polar bulk's lattice, between Cu(111) electrodes", "model": "It's a periodic stack at 0 K, which starts as one domain with abrupt, coherent interfaces, though the search may move their outermost anions. One slab of the electrode joins the film's top to the next image's bottom, which shorts the capacitor. The cell's area is 81.7 Å², each plane has 9 of the film's cations, and the electrodes are strained onto it. The alloy is one ordered arrangement, with the same composition in every layer, and its rarer cations in zigzag chains of neighbours across the film, so its gap can differ from a random alloy's. Unless a change is named, the film starts stoichiometric, in whole bilayers. Polarisation is counted from the flat, layered form's, so it points to the metal-polar face.", "method": "Plane-wave PAW DFT in VASP 6.6.1 at 520 eV, with 2 irreducible k-points, Gaussian smearing of 0.15 eV and no spin. For each face the learned potential PET-MAD proposed structures, from a basin-hopping search of the registry and the outermost atoms' places, at one orientation of the electrode. The whole stack's atoms and its third cell vector were then relaxed in r²SCAN+rVV10, with PET-MAD proposing the steps. Every other method is a single point on that structure. A barrier is the distance from the Fermi level to the film's band edge, extrapolated to its outermost cations along the straight line of the electrostatic potential at its middle's atoms, whose slope is the field. In a polar (001) fluorite that line is fitted with a tail from each face, which falls to 31% a plane, so its field is the one that the middle would have without the faces' distortions. r²SCAN+rVV10's edges are those of a crystal that repeats the film's middle, on a Γ-centred mesh and without spin–orbit coupling. Each other method's edges are those, moved by its difference from r²SCAN+rVV10 in the bulk. r²SCAN+rVV10, PBEsol, LDA and RPBE, whose gaps are too small, are each self-consistent in the whole stack. The values with HSE06's edges keep r²SCAN+rVV10's potential and Fermi level in the stack. The polarisation is the Berry phase of the crystal that repeats the middle, and the displacement field adds the electrons' response to the film's field, by PBEsol's optical permittivity. A layer's offset is null where it lacks a fifth or more of the bulk's anions. A contact is a pair within 1.2 times the sum of its covalent radii, and isn't a bond where anions lie between two metals.", "known_errors": "These ideal interfaces miss our marks against measured ones, which are rough, oxidised and full of defects. Our 52 barriers with HSE06's edges are a mean of 0.6 eV (28%) off, counting three that we couldn't calculate as wholly wrong, and their changes between electrodes 0.47 eV (94%), with 71% of signs right. In GaN the Fermi level always came out too near the valence band, by up to 1.2 eV. In our own tests, HSE06 in the whole stack differed from its edges alone by a mean of 0.15 eV, and by up to 0.7 (25%). An electrode twice as thick moved two stacks' barriers by up to 0.07 eV (3%), and Quantum ESPRESSO matched VASP's PBEsol barriers to a mean of 0.01 eV (under 1%). The barriers' changes on switching also miss our mark. Eight are a mean of 0.7 eV (130%) from measured ones, which is worse than guessing no change. SrRuO₃'s screening length on BaTiO₃ is 2.1 and 3.4 times two measured ones. An electrode twice as thick moved two stacks' changes by 0.05 eV (14 and 10%). Faces of nearly the same energy can have very different barriers, and the search can miss a lower one. Between HfO₂, Hf₀.₅Zr₀.₅O₂ and ZrO₂ on one electrode, beyond the usual shift between those films, 30% of the barriers differed by over 0.25 eV (14% of their mean), and the worst by 2.5 eV, which can reverse the change on switching. So such a difference may come from the face that was found, and not from the film or electrode.", "numerical_checks": "The relaxation took 9 DFT points, and left a largest force of 0.026 eV/Å. A single point with spin ended with no moment over 0.05 µB. A finer k-mesh moves PBEsol's barriers by up to 0.082 eV (5.1% of its gap), and the voltage across the film from 0.287 to 0.224 V (by 22%).", "doubts": ["Some of these results are doubtful; see the notes after them."], "the_film's_bulk": {"lattice": "stress-free", "atoms_in_its_cell": 12, "that_cell's_r²SCAN+rVV10_edges_A": [5.607, 5.609, 5.167], "angles_deg": [90.0, 90.0, 120.0], "gaps_eV": {"r²SCAN+rVV10": 2.15, "PBEsol": 1.62, "LDA": 1.66, "RPBE": 1.83, "HSE06": 3.45}, "the_polar_phase's_r²SCAN+rVV10_polarisation_across_the_film_uC_per_cm2": 82.8, "its_PBEsol_optical_permittivity": 4.1}, "the_electrodes": {"crystal": "fcc Cu", "face": "Cu(111)", "r²SCAN+rVV10_bulk_a_b_c_A": [3.569, 3.569, 3.569], "principal_strains_to_fit_the_film_percent": [-3.7, -3.8], "atomic_planes": 5, "atoms_in_its_first_plane": {"Cu": 16}}, "on_switching": {"about": "The downward state is the upward one inverted. Each polarity has its own lowest interfaces, so these include any change in their bonding or registry, which a real electrode may not follow. The effective screening length is ε₀ times the barrier's change over the displacement field's, and is negative where that bonding outweighs the imperfect screening.", "either_electrode": {"electron_barrier_with_the_polarisation_pointing_away_less_towards_it_eV": {"r²SCAN+rVV10": -0.31, "PBEsol": -0.29, "LDA": -0.26, "RPBE": -0.31, "the_methods_agree_in_sign": "yes", "PBEsol_on_a_finer_k-mesh": -0.22}, "r²SCAN+rVV10_effective_screening_length_A": -0.016}}, "polarised_upwards": {"outcome": "It stays polar, with 101% of the bulk's polarisation across its middle.", "between_the_outermost_cation_planes_A": 18.19, "barriers_at_the_bottom_and_top_eV": {"HSE06's edges on r²SCAN+rVV10's line-up": {"for_electrons": [0.6, 0.91], "for_holes": [2.85, 2.54]}, "r²SCAN+rVV10": {"for_electrons": [0.21, 0.51], "for_holes": [1.93, 1.62]}, "PBEsol": {"for_electrons": [-0.08, 0.2], "for_holes": [1.7, 1.41]}, "LDA": {"for_electrons": [-0.06, 0.21], "for_holes": [1.71, 1.45]}, "RPBE": {"for_electrons": [0.06, 0.37], "for_holes": [1.77, 1.46]}, "PBEsol_on_a_finer_k-mesh": {"for_electrons": [0.0, 0.22], "for_holes": [1.62, 1.39]}}, "upward_field_in_the_film_MV_per_cm": {"r²SCAN+rVV10": 1.7, "PBEsol": 1.6, "LDA": 1.5, "RPBE": 1.7}, "r²SCAN+rVV10_in_the_middle": {"upward_polarisation_of_its_structure_at_no_field_uC_per_cm2": 83.8, "upward_displacement_field_uC_per_cm2": 84.4, "strain_across_the_film_percent": 0.2}, "r²SCAN+rVV10_cation_planes_from_the_bottom": {"height_A": [0.0, 2.59, 5.18, 7.77, 10.36, 12.94, 15.54, 18.19], "cations'_offset_above_their_layer's_anions_A": [0.6, 0.61, 0.62, 0.62, 0.62, 0.61, 0.62, 0.68], "that_offset_in_the_bulk_A": [0.61, 0.61, 0.61, 0.61, 0.61, 0.61, 0.61, 0.61], "states_at_the_Fermi_level_per_eV_and_cation": [0.013, 0.0012, 0.0001, 1.7e-05, 4.6e-05, 0.00066, 0.0093, 0.065], "cations'_mean_Bader_charge_e": [1.4, 1.41, 1.41, 1.41, 1.41, 1.41, 1.4, 1.26]}, "r²SCAN+rVV10_interfaces": {"bottom": {"outermost_cations_to_the_electrode's_first_plane_A": 2.66, "that_plane's_buckling_A": 0.44, "outermost_non-metals'_heights_beyond_those_cations_A": {"O": [0.47, 0.49, 0.54, 0.57, 0.61, 0.61, 0.68, 0.7, 0.71]}, "contacts_from_the_film_to_the_electrode": [{"pair": "O–Cu", "per_nm2": 11.0, "shortest_and_mean_A": [2.0, 2.11]}, {"pair": "Zn–Cu", "per_nm2": 12.2, "shortest_and_mean_A": [2.81, 2.9]}, {"pair": "Mg–Cu", "per_nm2": 9.8, "shortest_and_mean_A": [2.86, 3.04]}], "Bader_charge_of_the_electrode's_nearer_half_e_per_nm2": 2.87, "outermost_non-metals'_mean_Bader_charges_e": {"O": -1.32}, "search": "Of 192 structures relaxed on PET-MAD, no other was distinct and low enough to try in DFT."}, "top": {"outermost_cations_to_the_electrode's_first_plane_A": 2.36, "that_plane's_buckling_A": 0.29, "outermost_non-metals'_heights_beyond_those_cations_A": {"O": [-0.69, -0.69, -0.69, -0.69, -0.68, -0.68, -0.68, -0.64, -0.64]}, "contacts_from_the_film_to_the_electrode": [{"pair": "Zn–Cu", "per_nm2": 19.6, "shortest_and_mean_A": [2.49, 2.68]}, {"pair": "Mg–Cu", "per_nm2": 12.2, "shortest_and_mean_A": [2.7, 2.96]}], "Bader_charge_of_the_electrode's_nearer_half_e_per_nm2": -2.14, "outermost_non-metals'_mean_Bader_charges_e": {"O": -1.4}, "search": "Of 192 structures relaxed on PET-MAD, no other was distinct and low enough to try in DFT."}}, "r²SCAN+rVV10_structure": {"formula": "Zn48O72Mg24Cu80", "cell_A": [[0.0, 9.716, 0.0], [-8.411, 4.858, 0.0], [4.914, -0.103, 31.659]], "only_these_atoms_are_printed": "those from 0.7 Å inside the outermost cations' planes to 3.7 Å outside", "atoms_x_y_z_A": "Cu -3.09 7.88 -2.89; Cu -5.18 9.09 -2.84; Cu -7.28 12.73 -2.81; Cu -0.98 6.67 -2.80; Cu -5.17 6.67 -2.80; Cu -5.19 4.23 -2.78; Cu -5.21 11.52 -2.71; Cu -3.11 5.49 -2.70; Cu -0.98 9.03 -2.61; Cu -7.27 10.35 -2.60; Cu -7.24 5.40 -2.54; Cu -3.13 10.26 -2.53; Cu -3.14 3.03 -2.50; Cu -7.23 7.89 -2.49; Cu -0.99 4.28 -2.47; Cu -0.98 1.77 -2.45; O -3.74 6.35 -0.71; O -6.57 11.22 -0.70; O -0.95 8.06 -0.68; O -6.61 4.81 -0.61; O -3.75 9.66 -0.61; O -6.56 8.02 -0.57; O -3.74 3.16 -0.54; O -0.97 4.75 -0.49; O -0.95 1.54 -0.47; Zn -5.65 12.87 -0.09; Zn -2.83 7.99 -0.09; Zn -0.03 6.42 -0.06; Zn -5.60 6.40 -0.04; Mg -5.62 9.64 -0.01; Mg -0.04 9.63 0.06; Mg -2.84 4.77 0.06; Zn -2.82 11.26 0.07; Zn 0.00 3.15 0.09; O -5.65 6.40 17.49; O -0.02 3.15 17.49; O -5.66 9.61 17.49; O -2.82 11.26 17.50; O -0.06 9.64 17.50; O -2.86 4.78 17.50; O -5.64 12.85 17.51; O -2.84 7.97 17.55; O -0.01 6.41 17.55; Mg -6.58 4.77 18.06; Mg -0.97 4.77 18.06; Mg -3.78 9.63 18.06; Zn -3.77 3.15 18.22; Zn -0.97 8.03 18.22; Zn -0.95 1.56 18.25; Zn -6.54 11.22 18.25; Zn -6.58 8.00 18.27; Zn -3.82 6.37 18.28; Cu -5.24 12.68 20.41; Cu -3.12 11.46 20.41; Cu -7.34 6.61 20.43; Cu -1.02 2.96 20.47; Cu -3.12 4.20 20.47; Cu -5.24 10.25 20.49; Cu -5.22 7.82 20.50; Cu -7.34 9.05 20.51; Cu -5.22 5.41 20.52; Cu -1.03 10.23 20.54; Cu -7.35 11.47 20.60; Cu -7.34 13.90 20.63; Cu -3.13 9.03 20.65; Cu -3.13 6.61 20.68; Cu -1.03 5.39 20.69; Cu -1.03 7.82 20.70"}}, "notes_on_the_results": {"doubts": ["In this stack, in r²SCAN+rVV10 a band edge at a face is within 0.3 eV of the Fermi level or past it, so carriers may spill into the film and screen it more than they would with the true gap."]}, "run_times": ["r²SCAN+rVV10 relaxation of the film's bulk crystal in VASP (12 atoms): 1,563 s on 32 vCPUs (AMD EPYC).", "r²SCAN+rVV10, PBEsol, LDA, RPBE, TASK band edges of the film's bulk crystal in VASP (12 atoms): 233 s on 32 vCPUs (AMD EPYC).", "HSE06 band edges of the film's bulk crystal in VASP (12 atoms): 1,247 s on 32 vCPUs (AMD EPYC).", "r²SCAN+rVV10 Berry phases and PBEsol optical permittivity of the film's bulk crystal in VASP (12 atoms): 594 s on 32 vCPUs (AMD EPYC).", "r²SCAN+rVV10 relaxation of an electrode's bulk crystal in VASP (4 atoms): 247 s on 16 vCPUs (AMD EPYC).", "search for an interface's structure with the learned potential PET-MAD, 2 runs (152 atoms): 535 to 707 s each on 32 vCPUs (AMD EPYC, Intel Xeon).", "first relaxation of a capacitor with the learned potential PET-MAD (224 atoms): 15 s on 8 vCPUs (AMD EPYC).", "r²SCAN+rVV10 relaxation of a capacitor in VASP, with steps from PET-MAD, 2 runs (224 atoms): 9,720 to 16,087 s each on 32 vCPUs (AMD EPYC, Intel Xeon).", "r²SCAN+rVV10 single point of a capacitor in VASP, with Bader charges by critic2 (224 atoms): 3,401 s on 32 vCPUs (AMD EPYC).", "PBEsol, LDA, RPBE single points of a capacitor in VASP (224 atoms): 4,580 s on 32 vCPUs (AMD EPYC).", "PBEsol single point of a capacitor in VASP (224 atoms): 3,476 s on 32 vCPUs (AMD EPYC).", "r²SCAN+rVV10 single point of a capacitor with spin in VASP (224 atoms): 5,957 s on 32 vCPUs (AMD EPYC).", "r²SCAN+rVV10 band edges and Berry phase of a crystal that repeats the film's middle in VASP (12 atoms): 83 s on 32 vCPUs (AMD EPYC)."]}